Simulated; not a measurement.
{"material": "amorphous Nb₀.₅Zr₀.₅O₁.₃₇N₀.₅₉ on monolayer WSe₂", "family": "amorphous insulators on monolayer channels", "design": {"channel": "WSe2", "host": "Nb", "guest": "Zr", "share": 0.5, "nitrogen": 0.3}, "what": "one periodic stack of amorphous Nb₀.₅Zr₀.₅O₁.₃₇N₀.₅₉ and monolayer WSe₂, with two interfaces", "formula": "Nb20W12Zr20H8N24O58Se24", "method": "A stack is periodic, with one perfect trigonal prismatic sheet of 12 formula units between the two faces of a film of the insulator. The film was melted and quenched alone by the learned potential PET-MAD, with every mass set to 25 u, and four hydrogens on each face, which extra anions balance (two H₂O in an oxide). Restraints kept it within 21 Å, the anions apart, and each hydrogen on an anion near its face. That potential, with D3's dispersion, laid the sheet on the film and set the stack's height. Then r²SCAN+rVV10 relaxed its atoms for up to about eight steps at Γ, and r²SCAN at one other k-point lined up the sheet and the film's middle by the potentials at their atoms. The insulator's edges are medians over 6 cells of the glass alone, which PET-MAD quenched and r²SCAN relaxed. They are from PBE0 with 1/ε∞ of exact exchange, in one snapshot of PET-MAD's zero-point and 300 K vibrations. The sheet is cut from the 2H crystal, as r²SCAN+rVV10 relaxes that. Its edges are the free sheet's in HSE06, each moved as spin–orbit coupling moves r²SCAN's. The code is our DFT code, but for the crystal, the spin–orbit shifts and the glass's ε∞, which are VASP's.", "check_against_measurements": {"summary": "This method failed its check, against 20 barriers for holes by photoemission on MoS₂ and WS₂ of one or more layers. A change of insulator was 1.31 eV off (root mean square), where 0.5 was allowed and predicting no change gives 1.28. The values were 1.0 eV off, and the worst, one each of TiO₂ and ZnO, 2.5 eV. Three changes of channel on silica were 0.95 eV off, against 0.57. Six conduction edges by internal photoemission were from 0.4 eV too low to 1.4 eV too high. These figures are from before hydrogen was tethered to the anions in the melt. The channel's gap, which the barrier for electrons subtracts, is unchecked, as are the density, the permittivity and the bonds.", "properties": {}}, "caveats": ["The barriers rest on the dipoles of the film's faces, which the potential and the assumed amount of hydrogen set, and the standard errors leave that out. The potential feels no long-range field, and nothing keeps a film unpolarised. So a stack's barriers are for the film's middle, between faces whose own can differ by 2 eV. An insulator that is grown on a sheet may meet it quite differently, and its screening of the sheet's gap isn't included.", "A stack has a gap if r²SCAN gives it over 0.3 eV at its one k-point. The others are averaged in, and the mean is unsound if they are the majority.", "By our own rule, a cell is partly crystallised if its cations' strongest Bragg peak is over half a perfect crystal's. Glassy ones have 0.15 to 0.4 of it, and some lie between.", "The hybrid's gaps of these glasses can miss those of real films by about 2 eV either way. Silica's is 9.9 eV against a measured 8.9 (Afanas'ev and Stesmans, 2000).", "The quick quench leaves defects in some films, such as molecules of water, or silicon with under four anions."], "this_stack": {"electron_barrier_ev": -0.292, "hole_barrier_ev": 1.928, "r2scan_gap_at_one_k_point_ev": 1.593}, "mean_of_all_stacks": {"electron_barrier_ev": -0.256, "hole_barrier_ev": 1.893, "percent_with_a_gap": 100.0}, "partly_crystallised": false, "strongest_bragg_peak_of_the_cations": 0.295, "closest_pair_across_without_hydrogen": {"atoms": "Se–O", "angstrom": 3.24}, "hydrogens_on_no_anion": 0, "oxygens_with_two_or_more_hydrogens": 1, "quench_ps": 15.0, "structure_from_learned_potential": {"lattice_angstrom": [[11.424, 0.0, 0.0], [-5.712, 9.894, 0.0], [0.0, 0.0, 25.907]], "sites_fractional": [["W", 0.1594, 0.6585, 0.067], ["Se", 0.8239, 0.323, 0.0033], ["Se", 0.8251, 0.3248, 0.131], ["W", 0.326, 0.9918, 0.0667], ["Se", 0.9919, 0.6582, 0.0032], ["Se", 0.9917, 0.658, 0.1307], ["W", 0.1599, 0.1582, 0.0666], ["Se", 0.8251, 0.8241, 0.0023], ["Se", 0.8233, 0.8225, 0.1298], ["W", 0.3264, 0.4915, 0.067], ["Se", 0.992, 0.1582, 0.0028], ["Se", 0.9918, 0.1579, 0.13], ["W", 0.4919, 0.8245, 0.0667], ["Se", 0.1592, 0.491, 0.0032], ["Se", 0.1588, 0.4914, 0.1311], ["W", 0.4922, 0.3246, 0.0667], ["Se", 0.1591, 0.9913, 0.0025], ["Se", 0.1586, 0.9913, 0.1308], ["W", 0.6571, 0.6562, 0.0661], ["Se", 0.3259, 0.3249, 0.0024], ["Se", 0.3257, 0.3245, 0.1311], ["W", 0.8239, 0.9903, 0.0664], ["Se", 0.4914, 0.6577, 0.0021], ["Se", 0.4925, 0.6583, 0.131], ["W", 0.6575, 0.1571, 0.0672], ["Se", 0.3254, 0.8246, 0.0024], ["Se", 0.3256, 0.8251, 0.131], ["W", 0.8242, 0.4905, 0.0668], ["Se", 0.4924, 0.1581, 0.0024], ["Se", 0.4915, 0.1581, 0.1313], ["W", 0.992, 0.825, 0.0667], ["Se", 0.6587, 0.4901, 0.002], ["Se", 0.6584, 0.4912, 0.1311], ["W", 0.9914, 0.3249, 0.0669], ["Se", 0.6582, 0.9914, 0.0024], ["Se", 0.6585, 0.9905, 0.1311], ["O", 0.6997, 0.9188, 0.6106], ["O", 0.1317, 0.8143, 0.5505], ["Nb", 0.2371, 0.2096, 0.4647], ["N", 0.4703, 0.5644, 0.3481], ["O", 0.4407, 0.9052, 0.3483], ["O", 0.5345, 0.9881, 0.4918], ["N", 0.8793, 0.6831, 0.6172], ["Zr", 0.2701, 0.769, 0.6607], ["O", 0.085, 0.384, 0.6652], ["Nb", 0.1642, 0.4347, 0.4714], ["O", 0.8028, 0.8118, 0.6789], ["O", 0.3061, 0.6164, 0.6421], ["Zr", 0.5056, 0.7267, 0.6156], ["O", 0.1475, 0.0479, 0.5164], ["O", 0.5147, 0.628, 0.6928], ["Zr", 0.4734, 0.6063, 0.4828], ["Zr", 0.1859, 0.959, 0.7327], ["O", 0.218, 0.5376, 0.3989], ["N", 0.6829, 0.2745, 0.4655], ["N", 0.5324, 0.7728, 0.5326], ["N", 0.4781, 0.4788, 0.8023], ["O", 0.0656, 0.9047, 0.3231], ["O", 0.8131, 0.2764, 0.8394], ["Zr", 0.8041, 0.1964, 0.7629], ["Zr", 0.2111, 0.0291, 0.593], ["O", 0.9715, 0.4878, 0.9087], ["O", 0.5954, 0.4027, 0.2709], ["Zr", 0.7267, 0.1071, 0.6313], ["N", 0.1088, 0.2221, 0.4102], ["N", 0.5951, 0.2169, 0.3555], ["O", 0.7201, 0.0061, 0.4007], ["O", 0.564, 0.3094, 0.858], ["Nb", 0.5234, 0.1643, 0.5194], ["O", 0.9054, 0.1034, 0.7833], ["Zr", 0.773, 0.5979, 0.4778], ["O", 0.0233, 0.9762, 0.7332], ["N", 0.7475, 0.0306, 0.7047], ["N", 0.171, 0.026, 0.4209], ["Nb", 0.9801, 0.4627, 0.6897], ["O", 0.9506, 0.7213, 0.4246], ["O", 0.0143, 0.0106, 0.5993], ["O", 0.3617, 0.0328, 0.55], ["O", 0.3717, 0.4966, 0.5783], ["O", 0.942, 0.9718, 0.2347], ["O", 0.3797, 0.8965, 0.846], ["Nb", 0.6403, 0.6348, 0.3734], ["Zr", 0.8474, 0.3009, 0.516], ["O", 0.8088, 0.5246, 0.8261], ["Nb", 0.4885, 0.2391, 0.6821], ["N", 0.1375, 0.408, 0.3112], ["N", 0.6725, 0.4984, 0.4057], ["O", 0.863, 0.5455, 0.6976], ["Zr", 0.1665, 0.4628, 0.598], ["O", 0.9553, 0.4096, 0.764], ["O", 0.5964, 0.3164, 0.747], ["N", 0.5889, 0.4309, 0.6594], ["Nb", 0.9744, 0.1201, 0.5436], ["N", 0.6914, 0.9314, 0.2899], ["Nb", 0.9119, 0.1693, 0.407], ["O", 0.6398, 0.6509, 0.6065], ["O", 0.1473, 0.6404, 0.7224], ["Zr", 0.2819, 0.4067, 0.3613], ["Zr", 0.8259, 0.8345, 0.5948], ["O", 0.485, 0.86, 0.6637], ["Nb", 0.1281, 0.073, 0.3587], ["O", 0.3484, 0.807, 0.5837], ["N", 0.3314, 0.4133, 0.4499], ["N", 0.8607, 0.1381, 0.4812], ["O", 0.8526, 0.5046, 0.5229], ["O", 0.6086, 0.0712, 0.7827], ["O", 0.678, 0.8297, 0.7736], ["O", 0.16, 0.8448, 0.7949], ["Zr", 0.5396, 0.9101, 0.7391], ["Zr", 0.3152, 0.7589, 0.3928], ["O", 0.6705, 0.7269, 0.4423], ["N", 0.4095, 0.7197, 0.7777], ["O", 0.2536, 0.8212, 0.4567], ["N", 0.0626, 0.5791, 0.6225], ["O", 0.8238, 0.2836, 0.6832], ["N", 0.6927, 0.1867, 0.2668], ["N", 0.1453, 0.2743, 0.5183], ["Zr", 0.9574, 0.7033, 0.347], ["N", 0.421, 0.2149, 0.4636], ["N", 0.2811, 0.6026, 0.5026], ["O", 0.1264, 0.6811, 0.3567], ["O", 0.6817, 0.1773, 0.5612], ["O", 0.905, 0.7632, 0.5174], ["Nb", 0.8424, 0.9514, 0.7374], ["Nb", 0.6133, 0.432, 0.8005], ["O", 0.0461, 0.4405, 0.5315], ["Zr", 0.6332, 0.0449, 0.3338], ["Nb", 0.7425, 0.6065, 0.6795], ["O", 0.338, 0.1444, 0.7276], ["O", 0.859, 0.2451, 0.3535], ["O", 0.4671, 0.7659, 0.4375], ["Nb", 0.3808, 0.8065, 0.5151], ["O", 0.7029, 0.6104, 0.7522], ["O", 0.127, 0.5901, 0.8291], ["O", 0.9367, 0.0411, 0.3521], ["Nb", 0.9251, 0.4593, 0.8366], ["Zr", 0.6753, 0.9256, 0.4758], ["O", 0.8222, 0.9285, 0.5248], ["N", 0.7859, 0.7303, 0.3241], ["O", 0.3411, 0.888, 0.7288], ["Nb", 0.5786, 0.3005, 0.4177], ["Zr", 0.0252, 0.4611, 0.3554], ["O", 0.5585, 0.1353, 0.6593], ["Nb", 0.7048, 0.3388, 0.3022], ["Nb", 0.9796, 0.6452, 0.5735], ["Nb", 0.526, 0.6383, 0.7629], ["N", 0.9121, 0.2067, 0.5855], ["Zr", 0.5106, 0.4423, 0.5888], ["Nb", 0.2415, 0.73, 0.7863], ["O", 0.982, 0.373, 0.4336], ["O", 0.5959, 0.5366, 0.515], ["O", 0.3485, 0.2112, 0.6244], ["Nb", 0.8354, 0.9108, 0.2966], ["Zr", 0.0977, 0.8661, 0.4761], ["O", 0.279, 0.2319, 0.3335], ["O", 0.1895, 0.9055, 0.6544], ["N", 0.8792, 0.5, 0.3209], ["O", 0.5554, 0.3091, 0.559], ["H", 0.9267, 0.0172, 0.2063], ["H", 0.7396, 0.1737, 0.2359], ["H", 0.1016, 0.3474, 0.2796], ["H", 0.4983, 0.3505, 0.2722], ["H", 0.0633, 0.5541, 0.917], ["H", 0.3332, 0.9468, 0.8517], ["H", 0.4702, 0.9641, 0.8339], ["H", 0.6159, 0.2644, 0.8629]]}, "structure_after_r2scan": {"lattice_angstrom": [[11.424, 0.0, 0.0], [-5.712, 9.894, 0.0], [0.0, 0.0, 25.907]], "sites_fractional": [["W", 0.1394, 0.6735, 0.0746], ["Se", 0.805, 0.3389, 0.0098], ["Se", 0.8061, 0.3404, 0.139], ["W", 0.3063, 0.0064, 0.0744], ["Se", 0.9729, 0.6733, 0.0099], ["Se", 0.9723, 0.6731, 0.1389], ["W", 0.1399, 0.1728, 0.0744], ["Se", 0.8062, 0.8395, 0.0095], ["Se", 0.8044, 0.8378, 0.1383], ["W", 0.3068, 0.5062, 0.0746], ["Se", 0.9727, 0.1731, 0.01], ["Se", 0.9722, 0.1732, 0.1382], ["W", 0.4726, 0.8393, 0.0744], ["Se", 0.1403, 0.5067, 0.0107], ["Se", 0.1395, 0.5064, 0.1389], ["W", 0.473, 0.3395, 0.0742], ["Se", 0.1397, 0.0064, 0.0098], ["Se", 0.1398, 0.0061, 0.1388], ["W", 0.6388, 0.6724, 0.0737], ["Se", 0.3063, 0.3395, 0.0099], ["Se", 0.3065, 0.3394, 0.139], ["W", 0.8053, 0.0055, 0.0741], ["Se", 0.4721, 0.6727, 0.0096], ["Se", 0.4733, 0.6729, 0.1389], ["W", 0.6395, 0.1729, 0.0747], ["Se", 0.306, 0.8396, 0.0099], ["Se", 0.3063, 0.8399, 0.139], ["W", 0.806, 0.5063, 0.0741], ["Se", 0.4732, 0.1728, 0.0099], ["Se", 0.4728, 0.173, 0.1391], ["W", 0.9728, 0.8397, 0.0743], ["Se", 0.6393, 0.5056, 0.0094], ["Se", 0.6396, 0.507, 0.1384], ["W", 0.972, 0.3401, 0.0743], ["Se", 0.639, 0.0063, 0.0099], ["Se", 0.6394, 0.0056, 0.1389], ["O", 0.7081, 0.9096, 0.6098], ["O", 0.1313, 0.8182, 0.5496], ["Nb", 0.2411, 0.2108, 0.4626], ["N", 0.4719, 0.5657, 0.3449], ["O", 0.444, 0.904, 0.3494], ["O", 0.5339, 0.9839, 0.4884], ["N", 0.8902, 0.6784, 0.6162], ["Zr", 0.2801, 0.7664, 0.658], ["O", 0.1003, 0.3819, 0.6609], ["Nb", 0.1638, 0.4324, 0.4696], ["O", 0.8105, 0.8024, 0.6779], ["O", 0.3146, 0.6164, 0.6327], ["Zr", 0.5189, 0.7184, 0.6156], ["O", 0.1442, 0.049, 0.5141], ["O", 0.5107, 0.6137, 0.6899], ["Zr", 0.4728, 0.597, 0.4874], ["Zr", 0.1941, 0.9552, 0.731], ["O", 0.2173, 0.5318, 0.3977], ["N", 0.6866, 0.2751, 0.4605], ["N", 0.5338, 0.772, 0.5334], ["N", 0.4852, 0.47, 0.7996], ["O", 0.0676, 0.8995, 0.3219], ["O", 0.8212, 0.2721, 0.8368], ["Zr", 0.8134, 0.191, 0.7608], ["Zr", 0.2142, 0.0241, 0.591], ["O", 0.9727, 0.49, 0.9065], ["O", 0.6109, 0.4037, 0.2608], ["Zr", 0.7342, 0.1019, 0.6284], ["N", 0.1116, 0.2215, 0.4088], ["N", 0.5923, 0.2159, 0.3504], ["O", 0.7184, 0.0016, 0.3997], ["O", 0.5744, 0.3019, 0.855], ["Nb", 0.5261, 0.1577, 0.5137], ["O", 0.9087, 0.094, 0.7824], ["Zr", 0.7771, 0.5939, 0.4758], ["O", 0.0324, 0.9735, 0.7308], ["N", 0.7555, 0.024, 0.7018], ["N", 0.1743, 0.0249, 0.4195], ["Nb", 0.9941, 0.4558, 0.6868], ["O", 0.9527, 0.7174, 0.4239], ["O", 0.0189, 0.0055, 0.5982], ["O", 0.3588, 0.0369, 0.5426], ["O", 0.3865, 0.4952, 0.5707], ["O", 0.9667, 0.9992, 0.2412], ["O", 0.3833, 0.8894, 0.8431], ["Nb", 0.6395, 0.6372, 0.3728], ["Zr", 0.8468, 0.2955, 0.5119], ["O", 0.8176, 0.5209, 0.822], ["Nb", 0.4979, 0.2322, 0.6801], ["N", 0.1371, 0.4024, 0.3098], ["N", 0.6706, 0.4992, 0.4036], ["O", 0.8746, 0.5393, 0.6962], ["Zr", 0.1747, 0.4578, 0.5916], ["O", 0.9637, 0.4037, 0.7614], ["O", 0.607, 0.3085, 0.7445], ["N", 0.6004, 0.423, 0.6573], ["Nb", 0.9803, 0.115, 0.5409], ["N", 0.6974, 0.9317, 0.2903], ["Nb", 0.9142, 0.1632, 0.4051], ["O", 0.6494, 0.6421, 0.6051], ["O", 0.1598, 0.6315, 0.7185], ["Zr", 0.2864, 0.4049, 0.3588], ["Zr", 0.8341, 0.8274, 0.5923], ["O", 0.4923, 0.8515, 0.6616], ["Nb", 0.1296, 0.0678, 0.3571], ["O", 0.3452, 0.8187, 0.5808], ["N", 0.3348, 0.4138, 0.4478], ["N", 0.8647, 0.1324, 0.4786], ["O", 0.857, 0.5018, 0.5212], ["O", 0.6174, 0.0648, 0.7805], ["O", 0.6829, 0.8225, 0.7699], ["O", 0.1638, 0.8332, 0.7909], ["Zr", 0.5487, 0.9042, 0.7369], ["Zr", 0.3161, 0.7542, 0.3918], ["O", 0.6692, 0.7248, 0.4435], ["N", 0.4172, 0.7126, 0.7754], ["O", 0.2528, 0.8164, 0.456], ["N", 0.0674, 0.5719, 0.6194], ["O", 0.8358, 0.2764, 0.6796], ["N", 0.7028, 0.1852, 0.2639], ["N", 0.1522, 0.2784, 0.5176], ["Zr", 0.9564, 0.6979, 0.3456], ["N", 0.4226, 0.2136, 0.4592], ["N", 0.2769, 0.5964, 0.5041], ["O", 0.1259, 0.6754, 0.3562], ["O", 0.6853, 0.167, 0.5565], ["O", 0.9043, 0.7577, 0.517], ["Nb", 0.8493, 0.945, 0.7347], ["Nb", 0.622, 0.4244, 0.7981], ["O", 0.0422, 0.432, 0.5295], ["Zr", 0.6356, 0.0454, 0.3337], ["Nb", 0.7551, 0.5989, 0.678], ["O", 0.3477, 0.1403, 0.7258], ["O", 0.8564, 0.2389, 0.3532], ["O", 0.4622, 0.756, 0.4387], ["Nb", 0.3833, 0.8036, 0.5144], ["O", 0.7066, 0.6025, 0.7497], ["O", 0.1354, 0.5805, 0.826], ["O", 0.9344, 0.0266, 0.356], ["Nb", 0.9326, 0.455, 0.8347], ["Zr", 0.6767, 0.9176, 0.4739], ["O", 0.8252, 0.9244, 0.5233], ["N", 0.787, 0.7264, 0.3234], ["O", 0.35, 0.8824, 0.7269], ["Nb", 0.58, 0.3008, 0.4132], ["Zr", 0.0254, 0.4563, 0.3539], ["O", 0.567, 0.1271, 0.6573], ["Nb", 0.7086, 0.3354, 0.2974], ["Nb", 0.9871, 0.6417, 0.5709], ["Nb", 0.5317, 0.6284, 0.7601], ["N", 0.9179, 0.1975, 0.5839], ["Zr", 0.5178, 0.43, 0.5866], ["Nb", 0.2485, 0.7206, 0.7838], ["O", 0.9808, 0.3692, 0.4328], ["O", 0.6005, 0.5269, 0.5136], ["O", 0.3592, 0.2092, 0.6215], ["Nb", 0.8395, 0.9087, 0.2965], ["Zr", 0.1006, 0.8655, 0.474], ["O", 0.2809, 0.2295, 0.3335], ["O", 0.1993, 0.9033, 0.6529], ["N", 0.8799, 0.495, 0.3193], ["O", 0.5667, 0.3008, 0.5564], ["H", 0.955, 0.0562, 0.2164], ["H", 0.7602, 0.1678, 0.2387], ["H", 0.1138, 0.355, 0.2749], ["H", 0.5214, 0.3564, 0.2461], ["H", 0.0613, 0.5232, 0.9213], ["H", 0.3329, 0.9354, 0.8494], ["H", 0.4734, 0.9601, 0.8319], ["H", 0.6277, 0.2591, 0.8619]]}, "definitions": "The barrier for holes is the channel's valence edge less the insulator's, and that for electrons is the insulator's conduction edge less the channel's. By our own rule, the glass's valence edge passes over one filled level for every 20 anions, which in oxides usually puts it 0.2 to 0.7 eV under the highest, and with nitrogen can put it further. Its conduction edge passes over up to as many empty levels that are spread over fewer than ten atoms.", "run_times": ["r²SCAN and HSE06 on the channel in our DFT code, 2 runs (3 to 12 atoms): 24 to 45 s each on 16 vCPUs (AMD EPYC, Intel Xeon).", "melt, quench and vibrations of the glass with PET-MAD, 6 runs (101 atoms): 1,471 to 3,587 s each on 4 vCPUs (AMD EPYC).", "r²SCAN relaxation of the glass in our DFT code, 6 runs (101 atoms): 143 to 1,300 s each on 16 vCPUs (AMD EPYC, Intel Xeon).", "levels of the glass in our DFT code, once with HSE06 and twice with dielectric-dependent PBE0, 6 runs (101 atoms): 214 to 503 s each on 16 vCPUs (AMD EPYC, Intel Xeon).", "melt and quench of the film with PET-MAD, 16 runs (130 atoms): 1,926 to 2,687 s each on 4 vCPUs (AMD EPYC).", "relaxation of the sheet on the film with PET-MAD and D3, 16 runs (166 atoms): 415 to 777 s each on 4 vCPUs (AMD EPYC).", "r²SCAN+rVV10 relaxation of the stack in our DFT code, 16 runs (166 atoms): 71 to 178 s each on 16 vCPUs (AMD EPYC, Intel Xeon)."]}